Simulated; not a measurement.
{"formula": "Ti2N", "space_group": "I4_1/amd", "property": "band gap", "method": {"name": "HSE06, without phonons or spin–orbit coupling", "program": "dft", "known_error": "In our tests HSE06 closed several narrow gaps, of up to 0.3 eV, and an optical one of 0.75 eV. A zero can also be false where the real crystal has a lower symmetry."}, "notes": ["The calculation keeps the crystal's symmetry, so it could miss a gap that needs orbitals or charges to order, or atoms to pair.", "The remaining notes are on the crystal's structure and ground state.", "A real form can lie above another if it is made at high pressure or temperature. DFT can also misrank two forms, as r²SCAN puts rutile above anatase, and hcp Co above bcc."], "caution": "The crystal's structure or ground state is in some doubt; see the notes after the results.", "structure": {"origin_choice": 2, "cell": {"a": 4.128, "c": 8.857}, "sites": [["Ti", "8e", 0, 0.25, 0.1061], ["N", "4a", 0, 0.75, 0.125]], "relaxed_in": "r²SCAN", "starting_structure": "a measured one from the Crystallography Open Database"}, "values": {"band_gap_eV": 0.0}, "ground_state": {"method": "r²SCAN", "program": "dft", "energy_above_hull_meV_per_atom": 16, "band_gap_eV": 0.0, "magnetic_order": "none"}, "notes_on_the_results": {"notes": ["The remaining notes are on the crystal's structure and ground state.", "The crystal lies 16 meV per atom above another structure of this formula, a measured one (COD 1100031) in space group P4_2/mnm."]}, "run_times": {"this_property": ["HSE06 single point with band energies (6 atoms, 243 k-points, bands at 8 k-points): 41 s on 16 vCPUs (AMD EPYC).", "HSE06 single point (6 atoms, 243 k-points): 30 s on 16 vCPUs (AMD EPYC).", "Together these used 19 vCPU-minutes."]}}